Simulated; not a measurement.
{"formula": "LaRuGe2", "space_group": "Pnma", "property": "orbital make-up of the electronic states", "method": {"name": "r²SCAN, with Löwdin's projections of the states", "program": "our DFT code", "known_error": "In our tests on 61 crystals, our DFT code and VASP agreed within 0.05 eV on a centre and 1 point on a share nine times in ten, but another choice of orbitals often changes a share by 10 to 60% of itself, and typically moves a centre by 0.1 eV, or by 0.3 for an early metal's d and 0.7 for a metal's p."}, "notes": ["Our DFT code projects the states on free atoms' orbitals, made orthogonal by Löwdin's method, and our own script averages over energy, so counts and shares are approximate.", "A shell's centre is the mean energy of the middle 80% of its filled states, over all its element's atoms, and its marks are the means around their 10% and 90% points. Its count includes its share of the bonds, so a formally empty shell has one too.", "Energies are from the Fermi level, and states are counted down to −12 eV, or −17 for La 5d, Ge 4s and Ge 4p. A shell may have gaps between its marks, so its centre is a mean and needn't be a level. Weight in a distant band can pull a mark far out, and the centre too.", "Densities of states are of both spins, and are converged to about 5%, except beside narrow peaks and in dips. Those at the Fermi level are averaged over about 0.1 eV, so beside a steep edge they take in its tail.", "The rest of the states lies in shells that aren't named, such as most elements' outer s, or in no orbital, as between the atoms. Most metals' empty p shells aren't projected on, so their neighbours' counts and shares take in part of that weight.", "The d shell of La is wide enough to take in part of the neighbours' states, so its weight in the filled states and at the Fermi level can be too high.", "The f shell of La is empty in the free atom, so its count is mixed in from other states, and its weight in the filled states and at the Fermi level depends much on the projection."], "caution": "The crystal's structure or ground state is in some doubt; see the notes after the results.", "values": {"filled_shells": {"La 5d": {"electrons_per_atom": 2.2, "centre_eV": -2.48, "lower_mark_eV": -8.1, "upper_mark_eV": -0.4}, "La 4f": {"electrons_per_atom": 0.2, "centre_eV": -1.63, "lower_mark_eV": -5.3, "upper_mark_eV": -0.2}, "Ru 4d": {"electrons_per_atom": 7.5, "centre_eV": -2.34, "lower_mark_eV": -4.7, "upper_mark_eV": -0.7}, "Ge 4s": {"electrons_per_atom": 1.3, "centre_eV": -8.75, "lower_mark_eV": -10.3, "upper_mark_eV": -4.6}, "Ge 4p": {"electrons_per_atom": 2.7, "centre_eV": -3.01, "lower_mark_eV": -6.6, "upper_mark_eV": -0.8}}, "states_at_the_fermi_level_per_eV_per_atom": 0.48, "mean_states_per_eV_per_atom_in_ranges_from_the_fermi_level": {"−1.5 to 0 eV": 0.76, "−0.3 to 0 eV": 0.57, "0 to 0.3 eV": 0.54, "0 to 1.5 eV": 0.48}, "shares_at_the_fermi_level_percent": {"Ru 4d": 40, "Ge 4p": 26, "La 5d": 22, "La 4f": 5, "Ge 4s": 3, "the rest": 5}, "states_at_the_fermi_level_per_eV_per_atom_of_its_element": {"La 5d": 0.43, "La 4f": 0.086, "Ru 4d": 0.76, "Ge 4s": 0.027, "Ge 4p": 0.24}}, "structure": {"cell": {"a": 7.207, "b": 4.339, "c": 10.514}, "sites": [["La", "4c", 0.1679, 0.25, 0.125], ["Ru", "4c", 0.4885, 0.25, 0.8897], ["Ge", "4c", 0.1398, 0.25, 0.8181], ["Ge", "4c", 0.1748, 0.25, 0.4201]], "relaxed_in": "r²SCAN", "starting_structure": "a calculated one from the Alexandria database"}, "ground_state": {"method": "r²SCAN", "program": "our DFT code", "energy_above_hull_meV_per_atom": 39, "magnetic_order": "none"}, "notes_on_the_results": {"notes": ["Within 1.5 eV of the Fermi level the density of states, per eV and atom and averaged over about 0.1 eV, is highest (1.11) at −1.30 eV. It stays above half of that from −2.12 to −0.12 eV, which reaches beyond those 1.5 eV. Within 1.5 eV of the Fermi level it is lowest (0.21) at +0.55 eV.", "The remaining notes are on the crystal's structure and ground state.", "Another structure of this formula, one built by analogy with a form of LaRuSi₂, in space group P2_1/m, lies 35 meV per atom below the crystal."]}, "run_times": {"this_property": ["Our DFT code, r²SCAN single point with density of states (16 atoms, 160 k-points, 945-point k-mesh for the density of states): 61 s on 16 vCPUs (Intel Xeon)."]}}